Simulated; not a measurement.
{"formula": "PrRu4P12", "space_group": "Im-3", "property": "the elastic constants, and the bulk, shear and Young's moduli", "method": {"name": "small strains, starting from the crystal as relaxed in r²SCAN+D4", "program": "our DFT code", "run_in": "r²SCAN+D4", "as_run": ["Our DFT code strained the relaxed crystal, in r²SCAN+D4."], "in_general": "The cell is strained slightly along each independent direction, its atoms are relaxed, and the elastic constants are read from the stresses, in the ground state's own method and magnetic order. The moduli are Hill's means for a dense polycrystal at 0 K. They say how a perfect crystal gives at first, and nothing of when it yields or breaks. Our DFT code, VASP or ABINIT gives the forces and stresses, and our own scripts fit the constants to them. Outside our DFT code they also relax the atoms, and they correct VASP's stress for its cutoff.", "caveats": ["Our PAW files hold the 4f electrons of Pr in the core, as those of a trivalent ion, so its 4f moments and levels are left out unless a method treats that shell by name."]}, "notes": ["Our DFT code strained the relaxed crystal, in r²SCAN+D4."], "structure": {"cell": {"a": 8.056}, "sites": [["Pr", "2a", 0, 0, 0], ["Ru", "8c", 0.25, 0.25, 0.25], ["P", "24g", 0, 0.1436, 0.3581]], "relaxed_in": "r²SCAN+D4", "starting_structure": "a calculated one from the Materials Project"}, "values": {"bulk_modulus_in_GPa": 179, "shear_modulus_in_GPa": 113, "Young's_modulus_in_GPa": 279}, "notes_on_the_results": {"notes": ["Elastic constants in GPa (atoms relaxed under strains of about 2%): C₁₁ = 326, C₁₂ = 105, C₄₄ = 114.", "A polycrystal, by Hill's mean: bulk modulus 179 GPa, shear modulus 113 GPa, Young's modulus 279 GPa, Poisson's ratio 0.24.", "A scan of these strained cells with the program dftd4 found no sharp step in D4."]}, "run_times": {"this_calculation": ["Our DFT code, r²SCAN+D4 relaxation in a fixed cell for the elastic constants, 3 runs (17 atoms, 10×10×10 k-mesh): from 11 s (2 steps) to 2.1 min (5 steps) on 16 vCPUs (AMD EPYC), summing to 4.4 min.", "dftd4, D4 dispersion coefficients under strain (17 atoms): 2 s on 4 vCPUs (AMD EPYC).", "Together these used 71 vCPU-minutes."]}}